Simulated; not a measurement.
{"formula": "Mg8PtGa2", "space_group": "C2/m", "property": "relaxed structure and formation energy", "method": {"name": "r²SCAN", "program": "dft", "known_error": "On alloys and other crystals with few anions or none in our tests, it missed measured formation enthalpies by 0.05 eV per atom and volumes by 1.5% on average. Its competing phases and elements may have used any of our builds. Put on one zero, their energies agreed within 0.13 meV per atom in nine of ten, but about one magnetic run in fifty ended in another state."}, "notes": ["A learned potential took the relaxation's first steps, and DFT finished it. No distortion of lower symmetry was looked for, except any that an order of spins or orbitals brings, so the crystal may be unstable against one.", "The values with spin–orbit coupling rest on a further run, with no atom moved. All the others leave it out.", "The hull is built from a list of measured and predicted phases of these elements, in the same method. Most of those were relaxed by a learned potential and then loosely by DFT, which in a few left the potential's cell as it was.", "In our tests the cohesive energies of 22 transition metals missed by 0.4 eV per atom on average, and a compound carries its elements' errors in proportion.", "The states at the Fermi level are averaged over about 0.1 eV.", "A label such as Mg1 counts that element's sites, in the structure's order.", "The formation energy is relative to hcp Mg, fcc Pt and α-Ga.", "Our list of phases has no other structure of this formula, so none was compared."], "values": {"formation_energy_eV_per_atom": -0.293, "energy_above_hull_meV_per_atom": 23, "cohesive_energy_eV_per_atom": 2.57, "band_gap_eV": 0.0, "states_at_fermi_level_per_eV_per_atom": 0.27, "unenhanced_sommerfeld_coefficient_mJ_per_K2_per_mol_of_atoms": 0.64, "density_g_per_cm3": 4.08, "volume_Å3_per_atom": 19.58, "magnetic_order": "none", "formation_energy_with_spin_orbit_eV_per_atom": -0.287, "band_gap_with_spin_orbit_eV": 0.0, "states_at_fermi_level_with_spin_orbit_per_eV_per_atom": 0.27, "dimensions_of_bonding": 3, "is_polar": false, "nearest_neighbours_Å": {"Mg–Pt": 2.66, "Mg–Ga": 2.78}, "neighbours": {"Mg1": "1 Pt at 2.66 Å, 2 Ga at 2.78 Å and 6 Mg (2 at 2.95, 3 at 3.07 and 1 at 3.08 Å)", "Mg2": "1 Pt at 2.71 Å, 3 Ga (1 at 2.79 and 2 at 2.92 Å) and 8 Mg at 3.02 to 3.42 Å", "Mg3": "3 Ga (1 at 2.82 and 2 at 3.00 Å) and 8 Mg at 3.07 to 3.15 Å", "Mg4": "2 Pt at 2.76 Å, 2 Ga at 2.85 and 3.37 Å and 7 Mg at 2.95 to 3.15 Å", "Pt": "8 Mg (2 at 2.66, 2 at 2.71 and 4 at 2.76 Å) [distorted cube]", "Ga": "10 Mg (9 at 2.78 to 3.00 and 1 at 3.37 Å)"}, "lowest_mixture_of_other_formulas": [{"formula": "Mg5Ga2", "space_group": "Ibam", "share_of_atoms": 0.636, "formation_energy_eV_per_atom": -0.142, "structure_is_from": "the Materials Project"}, {"formula": "Mg3Pt", "space_group": "P6_3cm", "share_of_atoms": 0.364, "formation_energy_eV_per_atom": -0.62, "structure_is_from": "the Materials Project"}], "energy_above_that_mixture_meV_per_atom": 23}, "structure": {"cell": {"a": 15.474, "b": 4.566, "c": 6.674, "beta": 114.01}, "sites": [["Mg", "4i", 0.1018, 0, 0.4307], ["Mg", "4i", 0.1603, 0, 0.9289], ["Mg", "4i", 0.3132, 0, 0.7385], ["Mg", "4i", 0.4798, 0, 0.2099], ["Pt", "2a", 0, 0, 0], ["Ga", "4i", 0.3211, 0, 0.3239]], "relaxed_in": "r²SCAN", "before_relaxation": {"source": "a calculated one from the Alexandria database", "space_group": "C2/m", "cell": {"a": 15.543, "b": 4.638, "c": 6.699, "beta": 113.89}, "sites": [["Mg", "4i", 0.1022, 0, 0.4298], ["Mg", "4i", 0.1598, 0, 0.9283], ["Mg", "4i", 0.3138, 0, 0.7415], ["Mg", "4i", 0.4801, 0, 0.2097], ["Pt", "2a", 0, 0, 0], ["Ga", "4i", 0.3206, 0, 0.3244]]}}, "notes_on_the_results": {"notes": ["The relaxed crystal is itself among the listed phases, one from Alexandria.", "No moments survive from a start with parallel spins."]}, "run_times": {"relaxation_and_ground_state": ["The learned potential PET-MAD, first guess at the structure, which DFT may not use (11 atoms): 15 s on 4 vCPUs (Intel Xeon).", "r²SCAN single point, 2 runs (11 atoms): 14 s (160 k-points, light settings) and 27 s (48 k-points, spin-polarised) on 4 vCPUs (AMD EPYC).", "r²SCAN single point, 2 runs (11 atoms): 7 s (160 k-points, spin-polarised, light settings) and 13 s (432 k-points) on 16 vCPUs (AMD EPYC).", "r²SCAN relaxation, 2 runs (11 atoms): 10 s (432 k-points, 4 steps) and 12 s (200 k-points, 5 steps) on 16 vCPUs (AMD EPYC).", "r²SCAN single point with band energies (11 atoms, 192 k-points, bands at 278 k-points): 11 s on 16 vCPUs (AMD EPYC).", "r²SCAN single point with density of states (11 atoms, 135 k-points, 1,080-point k-mesh for the density of states): 11 s on 16 vCPUs (AMD EPYC).", "r²SCAN+SOC single point with density of states (11 atoms, 135 k-points, 1,080-point k-mesh for the density of states): 41 s on 16 vCPUs (AMD EPYC).", "Together these used 32 vCPU-minutes."]}}